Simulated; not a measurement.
{"formula": "Ni4RhGa", "space_group": "P-1", "property": "magnetic ground state among collinear orders", "method": {"name": "r²SCAN", "program": "dft", "known_error": "On metals of V to Ni other than oxides and halides in our tests, it told rightly whether a magnet has a net moment or is an antiferromagnet in 82 of 96, made strong magnets' net moments 14% too large on average, and gave moments to 13 of 22 that have no magnetic order. Its competing phases and elements may have used any of our builds. Put on one zero, their energies agreed within 0.13 meV per atom in nine of ten, but about one magnetic run in fifty ended in another state."}, "notes": ["The moments are spins alone, and a site's is that within a sphere whose radius is about 0.4 of its atom's shortest bond.", "A label such as Ni1 counts that element's sites, in the structure's order.", "Moments that are too large can reverse the polarisation's sign, as they do in iron.", "In our tests r²SCAN made most magnetic metals' net moments too large, a few by over half. A weak moment can be several times too large, and even a large one may not be real."], "caution": "Some of these results are doubtful; see the notes after them.", "values": {"magnetic_order": "ferromagnetic", "kind_of_order_is_decided_in_this_method": true, "net_moment_μB_per_formula_unit": 2.39, "magnetisation_T": 0.4, "site_moments_μB": {"Ni1": 0.64, "Ni2": 0.47, "Ni3": 0.66, "Ni4": 0.56, "Rh": 0.31}, "spin_polarisation_at_fermi_level_percent": -54, "list_of_orders": [{"order": "parallel spins", "energy_meV_per_magnetic_atom": 0}, {"order": "spins opposed in none of the Ni1–Ni3 pairs at 2.47 Å, none of the Ni3–Ni4 pairs at 2.49 Å, all of the Ni2–Ni2 pairs at 2.51 Å and none of the Ni2–Ni4 pairs at 2.51 Å (0.1 μB on Rh)", "energy_meV_per_magnetic_atom": 19.2}, {"order": "spins opposed in none of the Ni1–Ni3 pairs at 2.47 Å and half of the Ni3–Ni4 pairs at 2.49 Å (0.6 μB on only 3/4 of the Ni)", "energy_meV_per_magnetic_atom": 19.9}]}, "structure": {"cell": {"a": 4.428, "b": 5.575, "c": 6.24, "alpha": 110.29, "beta": 90.83, "gamma": 104.61}, "sites": [["Ni", "2i", 0.0448, 0.3814, 0.3], ["Ni", "2i", 0.1249, 0.1142, 0.8695], ["Ni", "2i", 0.2021, 0.8736, 0.4635], ["Ni", "2i", 0.3679, 0.3669, 0.623], ["Rh", "2i", 0.293, 0.6317, 0.046], ["Ga", "2i", 0.4547, 0.1385, 0.2256]], "relaxed_in": "r²SCAN", "starting_structure": "a calculated one from the Alexandria database"}, "ground_state": {"method": "r²SCAN", "program": "dft", "energy_above_hull_meV_per_atom": 95}, "notes_on_the_results": {"notes": ["By their coarse meshes of k-points, the list's energies can be several meV off.", "The polarisation is averaged over about 0.1 eV, and is negative since it favours the minority spin.", "This is the lowest state found from 45 collinear starts. The list's distances and energies, per Ni, are from rougher runs with fewer k-points, on the structure relaxed from parallel spins. With the two compared states relaxed and with the full k-points, the best other state lies 18.8 meV per Ni higher. The list leaves out further states, from +22 up."]}}